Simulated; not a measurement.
{"formula": "AgGaS2", "space_group": "I-42d", "property": "a U for most anions' p and metals' d shells, and the gap", "method": {"name": "ACBN0, starting from the crystal as relaxed in r²SCAN", "program": "Octopus 16.4; Quantum ESPRESSO 7.5", "run_in": "PBEsol+U by ACBN0", "as_run": ["Octopus calculated a U, less its J, for each shell below, from its own orbitals and occupations by ACBN0, self-consistently in PBEsol, without spin or spin–orbit coupling and with no atom moved."], "by_quantity": ["band gap: PBEsol with ACBN0's U's"], "in_general": "ACBN0 gives most anions' p shells and most metals' filled or filling d shells a U, from their Hartree–Fock energy, self-consistently in PBEsol without spin–orbit coupling. Its orbitals aren't orthogonalised, which can change gaps by 1 eV. A magnet starts from its ground state's order, and its orbitals' states aren't searched. On 67 crystals, four magnetic, our tests missed measured gaps by 0.5 eV on average, and by up to 2.4. Octopus calculates the U's and the bands, and Quantum ESPRESSO checks the gap with the same U's. Our own scripts read the gaps from them."}, "notes": ["Octopus calculated a U, less its J, for each shell below, from its own orbitals and occupations by ACBN0, self-consistently in PBEsol, without spin or spin–orbit coupling and with no atom moved.", "Hubbard U: Ag 4d 5.36, Ga 3d 19.87 and S 3p 2.33 eV. No other shell gets one. A state counts towards a U by its share on that shell, so the U is smaller, often by half, where the shell's band mixes with another.", "The band edges were sought on the k-mesh, and at the ground state's own edges and nearest valleys."], "values": {"band_gap_by_ACBN0_in_eV": 1.8, "mean_U_of_the_most_electronegative_anion's_p_shell_by_ACBN0_in_eV": 2.3}, "structure": {"cell": {"a": 5.758, "c": 10.384}, "sites": [["Ag", "4a", 0, 0, 0], ["Ga", "4b", 0, 0, 0.5], ["S", "8d", 0.2894, 0.25, 0.125]], "relaxed_in": "r²SCAN", "starting_structure": "a measured one from the Crystallography Open Database"}, "notes_on_the_results": {"notes": ["Band gap: those U's give 1.80 eV (Quantum ESPRESSO, which checks it, gives 1.82 eV). It is direct. In plain PBEsol, on the same structure, the gap is 0.97 eV."]}, "run_times": {"this_calculation": ["Octopus, PBEsol ACBN0 self-consistent DFT+U ground state with a second run without U (8 atoms, 32 k-points, 40×34×40 real-space grid): 19 min on 16 vCPUs (AMD EPYC)."]}}